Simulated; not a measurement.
{"formula": "Rb2CeThS4", "space_group": "P2/m", "property": "electric field gradients and quadrupole couplings", "method": {"name": "r²SCAN+rVV10", "program": "dft", "known_error": "In our tests on 74 crystals, none a known magnet or with a U, 83 quadrupole couplings lay typically 10% from the measured ones, but small ones can be far off, and in four salts with nearly degenerate d orbitals Fe's Mössbauer splittings were mostly 1.6 to 3 times too large."}, "notes": ["The gradients are for atoms at rest. Vzz is the tensor's principal value of largest size. A coupling is the size of eQVzz/h, for the isotope's tabulated quadrupole moment Q (Stone, IAEA, INDC(NDS)-0833, 2021). A site's number counts its element's sites in the structure's order.", "Spin–orbit coupling is left out, which can move the gradients at and beside Ce and Th. In our tests it moved some heavy elements' by next to nothing, and Bi's in Bi₂Se₃ by over half.", "We haven't compared a gradient at Th with measurement, so the known error doesn't cover it.", "The gradients are those of the magnetic state, whose order, uneven filling of the orbitals or slight distortion can give a site a gradient or an asymmetry that the structure's symmetry forbids. Where it makes a site's atoms differ, the largest is given. An NQR line leaves out the hyperfine field of that order, which would split it.", "The remaining notes are on the crystal's structure and ground state.", "r²SCAN leaves the 4f electron of trivalent Ce at the Fermi level, which can make an insulator a metal. A partly filled 4f shell has several states in r²SCAN, and a calculation can end in one that is up to 0.1 eV per atom above the lowest.", "r²SCAN+rVV10 can give a metal moments that are too large, or that the real one lacks, and can choose the wrong order."], "caution": "Some of these results are doubtful; see the notes after them.", "values": {"sites": {"Rb1": {"Vzz_1e21_V_per_m2": -4.86, "asymmetry": 0.12, "Vzz_axis": "at 47° to its shortest bond (to S)", "isotope": "87Rb", "quadrupole_coupling_size_MHz": 15.7, "highest_NQR_line_MHz": 7.86}, "Rb2": {"Vzz_1e21_V_per_m2": -5.55, "asymmetry": 0.14, "Vzz_axis": "at 46° to its shortest bond (to S)", "isotope": "87Rb", "quadrupole_coupling_size_MHz": 17.9, "highest_NQR_line_MHz": 8.98}, "Ce": {"Vzz_1e21_V_per_m2": null}, "Th": {"Vzz_1e21_V_per_m2": 11.5, "asymmetry": 0.32, "isotope": "229Th", "quadrupole_coupling_size_MHz": 862, "highest_NQR_line_MHz": 254}, "S1": {"Vzz_1e21_V_per_m2": 0.18, "asymmetry": 0.61, "isotope": "33S", "quadrupole_coupling_size_MHz": 0.3, "highest_NQR_line_MHz": 0.159}, "S2": {"Vzz_1e21_V_per_m2": -0.29, "asymmetry": 0.37, "isotope": "33S", "quadrupole_coupling_size_MHz": 0.486, "highest_NQR_line_MHz": 0.248}}}, "structure": {"cell": {"a": 7.247, "b": 4.178, "c": 8.015, "beta": 107.48}, "sites": [["Rb", "1a", 0, 0, 0], ["Rb", "1e", 0.5, 0.5, 0], ["Ce", "1f", 0, 0.5, 0.5], ["Th", "1g", 0.5, 0, 0.5], ["S", "2m", 0.2423, 0, 0.7027], ["S", "2n", 0.2721, 0.5, 0.2974]], "relaxed_in": "r²SCAN+rVV10", "starting_structure": "a calculated one from the Alexandria database"}, "ground_state": {"method": "r²SCAN+rVV10", "program": "dft", "energy_above_hull_meV_per_atom": 36, "magnetic_order": "antiferromagnetic", "kind_of_order_is_decided_in_this_method": false}, "notes_on_the_results": {"notes": ["In 10²¹ V/m², Vzz comes out as +4.9 (asymmetry 0.15) at Ce. That isn't given as a value, since the f shell may be partly filled, and this calculation can't be relied on for which of its orbitals are filled.", "At Th, S1 and S2, a coarser mesh of k-points may change the gradient by up to a quarter, or by 0.04 × 10²¹ V/m² where it is small.", "The remaining notes are on the crystal's structure and ground state.", "The magnetic order is undecided, since the lowest states are too close to rank with confidence."]}, "run_times": {"this_property": ["r²SCAN+rVV10 single point with electric field gradients, 2 runs (16 atoms, spin-polarised): 2.1 min (192 k-points) and 7.2 min (420 k-points) on 16 vCPUs (Intel Xeon)."]}}